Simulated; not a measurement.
{"step": "Ru(CH2CHCHCH2)(CO)3* + O* → Ru(CO)3* + CH2CHCHCH2O*", "face": "Ru(0001)", "about": "Part of a network of reactions for the thermal atomic layer deposition of Ru on itself. The slab was cut from the crystal at rev-vdW-DF2's lattice (a = 2.711, c = 4.276 Å), and is 6.4 Å thick, with its lowest 50% of atoms held. In rev-vdW-DF2's tests of this slab with Cl, CO and an adatom, a finer k-mesh than the energies' moved an energy of adsorption by up to 0.01 eV (0.5%), a wider cell (where the site was the same) by 0.01 eV (0.6%), and more held layers by 0.07 eV (3.3%), where the percentages are of those energies' mean size.", "method": "Plane-wave PAW DFT in our DFT code. rev-vdW-DF2 made the structures and vibrations, from starts that learned potentials proposed, and r²SCAN+rVV10, optB88-vdW and RPBE are single points on those structures. optB88-vdW is close kin to rev-vdW-DF2, so their agreement shows little, and RPBE has no dispersion, so it binds large fragments too weakly. A star marks what is adsorbed. Each fragment is alone in its cell on a clean face, where a film that grows is crowded and rough. Energies are electronic, with no zero-point energy unless they say so. The slab is Ru100, with its lowest 50 atoms held, in a cell of 1.59 nm² by 25 Å, with a dipole correction. Its k-mesh is 2×2 shifted for structures and 3×3 shifted for energies, which are extrapolated from a Gaussian smearing of 0.2 eV. Each energy had a search for lower electronic states. rev-vdW-DF2's also tested for a magnet, and the other methods have spin only where it found one. Wavenumbers are with the slab held still, so by the reduced mass the stretch of a bond to one of its atoms is too low, by up to about half where that atom is much the lighter. Reactants and products are each at their lowest found, and apart, from runs that aren't among those timed here. For a metal complex that any cycle doses, a whole silane, H2, O2, O3 and N2O, that is only among the forms in which it lands from the gas. Atoms count as bonded within 1.22 times the sum of their covalent radii plus 0.1 Å, and hollows of different stacking aren't told apart.", "search": "The learned potential PET-MAD began 64 scans, and refined the lowest. Another learned potential climbed from 32 copies of the lowest tops. DFT tried 2 of the lowest paths, and a lower one may exist. Moves between sites and conformers are taken to be faster than the step. One calculator jumped between all these structures, which is the likely cause of any warning on its trajectory's energy.", "known_errors": ["Against 15 barriers of small molecules on Ru, Rh, Ir and NiAl, derived from measurements (three are those of functionals that match molecular beams, one of them RPBE), the mean absolute error was 0.41 eV (46% of the mean size) in rev-vdW-DF2, 0.50 (55%) in r²SCAN+rVV10, 0.35 (39%) in optB88-vdW and 0.16 (18%) in RPBE. On average rev-vdW-DF2 put the 7 from the gas 0.56 eV (77%) too low, the 5 splittings on the surface 0.29 eV (31%) too low and the 3 recombinations 0.28 eV (22%) too high. In rev-vdW-DF2, 29 differences between them of over 0.2 eV (0.87 on average) were 58% off, and 86% had the right sign. So rev-vdW-DF2 missed our pass mark (0.2 eV and 25%, with differences under 50% off and 85% right in sign). RPBE met it. Trends between faces are barely tested. No measured case had a halogen, a precursor or a large ligand, or was on Mo or a silicide.", "In all 26 whole reactions that were checked against tabulated enthalpies (of metal halides, carbonyls and RuO₄), all four methods put the way from the gaseous precursor to the film too far uphill, by a mean 1.6 to 1.9 eV a molecule (47% to 57% of the mean size). Their spread doesn't show this error, and how it's shared among the steps is unknown.", "A random 162 steps were searched again on PET-MAD alone, about three times as hard and from another seed. In rev-vdW-DF2 its top was over 0.1 eV lower (about 14% of a typical barrier) in 24, and that much higher in 11. Only 10 of the lower ones were converged saddles that lead to the products, and those were at most 0.5 eV lower.", "As a test of the program alone, VASP made r²SCAN+rVV10 single points on the same structures for 1099 steps of smaller fragments without spin. Its barriers differed from our DFT code's by a mean 0.004 eV (0.6% of their mean size), and by at most 0.03."], "outcome": "The top is a saddle that was converged on DFT's forces, with a negative curvature along its mode. DFT relaxations from its two sides gave the structures before and after it. Those could stop at 0.05 eV/Å, so either may be a shelf and no true minimum. It's the highest point of a path of several stages, not all of which DFT followed.", "top_above_the_reactants_eV": {"r²SCAN+rVV10": 2.96, "optB88-vdW": 2.71, "RPBE": 2.63}, "reaction_energy_eV": {"rev-vdW-DF2": 0.88, "r²SCAN+rVV10": 1.01, "optB88-vdW": 0.84, "RPBE": 0.67, "range": "0.34 eV, 40% of their mean size (0.17 eV without RPBE)", "signs": "agree"}, "rates": {"about": "By transition-state theory, at kT/h over the highest in free energy of the top and the two sides, with no tunnelling, diffusion or count of equivalent paths. Where two fragments meet, a constant is per site, and is to be multiplied by both coverages. The adsorbate's atoms vibrate harmonically on a rigid slab, with imaginary modes and those under 50 cm⁻¹ raised to that, which understates the entropy of what is loosely bound.", "°C": [200, 300, 400], "forward": {"rev-vdW-DF2_zero_point_change_to_the_top_eV": -0.06, "rev-vdW-DF2_prefactor_over_the_top_at_300_°C_per_s": "8.9e+13", "log10_rate_constant_per_s": {"rev-vdW-DF2": [-14.2, -9.3, -5.8], "r²SCAN+rVV10": [-17.1, -11.6, -7.7], "optB88-vdW": [-14.3, -9.3, -5.8], "RPBE": [-13.6, -8.7, -5.3], "range": [3.5, 2.9, 2.4], "range_without_RPBE": [2.9, 2.3, 1.9]}}, "backward": {"rev-vdW-DF2_zero_point_change_to_the_top_eV": -0.14, "rev-vdW-DF2_prefactor_over_the_top_at_300_°C_per_s": "4.7e+13", "log10_rate_constant_per_s": {"rev-vdW-DF2": [-4.3, -1.1, 1.2], "r²SCAN+rVV10": [-5.7, -2.2, 0.2], "optB88-vdW": [-4.9, -1.5, 0.8], "RPBE": [-5.9, -2.4, 0.1], "range": [1.6, 1.3, 1.1], "range_without_RPBE": [1.4, 1.1, 1.0]}}}, "in_rev-vdW-DF2": {"apart": {"Ru(CH2CHCHCH2)(CO)3*": "Ru to 3 Ru; C to 1 Ru (×3); C to 3 Ru (×2); H to 1 Ru", "O*": "O to 3 Ru", "Ru(CO)3*": "Ru to 3 Ru; C to 3 Ru; C to 1 Ru (×2)", "CH2CHCHCH2O*": "C to 1 Ru (×2); C to 2 Ru; O to 2 Ru"}, "along_the_path": {"before": {"eV_against_the_top_on_the_structures_mesh": -1.5, "parting_Ru1–C2_Å": 2.44, "forming_C9–O18_Å": 3.02, "bonded": "Ru to 3 Ru; C to 1 Ru (×5); C to 3 Ru; O to 1 Ru; O to 3 Ru"}, "top": {"eV_against_the_top_on_the_structures_mesh": 0.0, "parting_Ru1–C2_Å": 2.41, "forming_C9–O18_Å": 1.96, "bonded": "Ru to 4 Ru; C to 1 Ru (×4); C to 3 Ru; O to 1 Ru; O to 3 Ru"}, "after": {"eV_against_the_top_on_the_structures_mesh": -0.65, "parting_Ru1–C2_Å": 2.44, "forming_C9–O18_Å": 1.45, "bonded": "Ru to 4 Ru; C to 1 Ru (×3); C to 2 Ru; C to 3 Ru; O to 1 Ru; O to 2 Ru"}}, "at_the_top": {"bonds_to_the_slab_Å": {"Ru1–Ru(s)": [2.62, 2.65, 3.02, 3.13], "C2–Ru(s)": [2.16], "C5–Ru(s)": [2.25], "C7–Ru(s)": [2.27], "C12–Ru(s)": [2.12, 2.21, 2.35], "O13–Ru(s)": [2.2], "C14–Ru(s)": [2.03], "O18–Ru(s)": [2.04, 2.06, 2.37]}, "own_bonds_Å": {"Ru1–C2": 2.41, "Ru1–H4": 1.88, "C2–H4": 1.17, "C2–C5": 1.47, "C5–C7": 1.46, "C7–C9": 1.43, "Ru1–C12": 2.03, "C12–O13": 1.25, "Ru1–C14": 2.02, "C14–O15": 1.21, "Ru1–C16": 1.89, "C16–O17": 1.16}, "bader_charge_e": -1.73, "bader_charges_e": {"Ru1": 0.55, "C2": -0.23, "C5": -0.14, "C7": -0.11, "C9": 0.11, "C12": 0.38, "O13": -1.06, "C14": 0.64, "O15": -1.11, "C16": 0.91, "O17": -1.1, "O18": -0.83}, "work_function_eV": {"clean": 5.29, "with_it": 5.12}, "d_band_centre_of_the_bonded_atoms_when_clean_eV": -1.46, "largest_move_of_a_slab_atom_Å": 0.17, "wavenumbers_cm-1": "480i 46 50 60 82 97 105 123 142 153 185 205 240 248 274 292 312 325 337 372 377 395 407 418 443 468 472 496 508 522 648 752 814 874 954 1003 1014 1036 1099 1204 1226 1286 1359 1373 1383 1430 1616 1977 2214 2625 2955 2999 3036 3128", "structure_Å": "Ru1 0.00 0.00 2.17; C2 -2.32 -0.67 2.25; H3 -2.48 -1.64 2.73; H4 -1.68 -0.04 3.01; C5 -3.56 0.06 1.98; H6 -4.47 -0.61 2.08; C7 -3.95 1.44 2.26; H8 -5.03 1.55 2.40; C9 -3.18 2.54 2.76; H10 -3.64 3.17 3.52; H11 -2.09 2.48 2.79; C12 0.53 1.87 1.59; O13 0.66 2.99 2.13; C14 1.10 -1.67 1.90; O15 1.73 -2.56 2.42; C16 0.72 0.18 3.92; O17 1.19 0.31 4.96; O18 -3.36 4.02 1.48; Ru(s) -0.69 1.28 -0.05; Ru(s) 0.74 -1.20 -0.04; Ru(s) 2.02 1.19 0.11; Ru(s) -1.97 -1.08 0.16; Ru(s) -3.43 1.24 0.06; Ru(s) 0.69 3.62 0.03; Ru(s) -2.06 3.58 -0.03; Ru(s) -3.37 5.90 0.05; Ru(s) -4.74 3.59 0.01"}}, "notes": ["Whatever has over nine atoms other than H is in a wider cell than the rest. Each energy is taken against its own cell's clean slab."], "notes_on_the_results": {"doubts": ["Ru(CH2CHCHCH2)(CO)3* has a ligand that touches its Ru only by another atom than the usual C, which is 2.66 Å away.", "Ru(CO)3* has a ligand that touches its Ru only by another atom than the usual C, which is 2.60 Å away."]}, "run_times": ["a search for a fragment's poses with the learned potential PET-MAD (117 atoms): 2,322 s on 16 vCPUs (AMD EPYC).", "a search for a step's saddles with the learned potential PET-MAD (118 atoms): 6,890 s on 16 vCPUs (AMD EPYC).", "rev-vdW-DF2 search for a saddle and its ends in our DFT code, with the learned potential PET-MAD choosing the steps, 2 runs (118 atoms): 1,963 to 3,632 s each on 16 vCPUs (AMD EPYC).", "rev-vdW-DF2 relaxation of a slab in our DFT code (100 atoms): 82 s on 16 vCPUs (AMD EPYC).", "rev-vdW-DF2 single point on a slab in our DFT code, with a search for lower electronic states, 3 runs (100 to 118 atoms): 47 to 1,394 s each on 16 vCPUs (AMD EPYC).", "r²SCAN+rVV10 single point on a slab in our DFT code, with a search for lower electronic states, 2 runs (100 to 118 atoms): 266 to 521 s each on 16 vCPUs (AMD EPYC).", "optB88-vdW single point on a slab in our DFT code, with a search for lower electronic states, 2 runs (100 to 118 atoms): 78 to 143 s each on 16 vCPUs (AMD EPYC).", "RPBE single point on a slab in our DFT code, with a search for lower electronic states, 2 runs (100 to 118 atoms): 54 to 143 s each on 16 vCPUs (AMD EPYC).", "searches for saddles and their ends with a learned potential, and not DFT (118 atoms): 25 s on one shared H100.", "rev-vdW-DF2 force constants of an adsorbate by finite differences in our DFT code, 3 runs (118 atoms): 1,383 to 2,176 s each on 16 vCPUs (AMD EPYC)."]}